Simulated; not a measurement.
{"series": "Loss of Cl from MCl2 as a radical, in the gas", "what_changes": "the central atom, M", "about": "These values are gathered from the members' own records, and the series may have further members that aren't given here. A pair of members is compared in the methods that have both. The methods disagree on it if two put it in opposite orders, each by more than any stated margin, and it's otherwise too close to tell if one is within that margin. Signs are counted likewise. A percentage is null where the mean size is within the margin. Agreement between methods doesn't show that they're right.", "quantities": [{"quantity": "the reaction's enthalpy at 298 K, in kJ/mol", "methods_and_checks": [{"for": ["BeCl2", "CaCl2", "SrCl2", "BaCl2", "ZnCl2", "CdCl2", "BCl2", "AlCl2", "GaCl2", "InCl2", "CCl2", "SiCl2", "GeCl2", "SnCl2", "PbCl2", "NCl2", "PCl2", "AsCl2", "SbCl2", "BiCl2", "SCl2", "SeCl2", "TeCl2"], "about": "Single points, in Gaussian bases, on PBE0-D3(BJ) structures, with shared vibrational and spin–orbit terms. CCSD(T) is in a triple-zeta basis, with MP2's correction to quadruple zeta. A member may never have been made. The check that follows covers only the members that are marked as within it. On 36 measured main-group bond enthalpies (nearly all to H, halogens or alkyls, and none of them to Ga or In), ωB97M-V is off by a mean of 10 kJ/mol (3.1%), and passes the marks that were set beforehand."}, {"for": ["ScCl2", "YCl2", "LaCl2", "ZrCl2", "HfCl2", "VCl2", "NbCl2", "TaCl2", "CrCl2", "MoCl2", "WCl2", "MnCl2", "ReCl2", "FeCl2", "RuCl2", "CoCl2", "RhCl2", "IrCl2", "NiCl2", "PdCl2", "PtCl2", "CuCl2"], "about": "Single points, in Gaussian bases, on PBE0-D3(BJ) structures, with shared vibrational and spin–orbit terms. CCSD(T) is in a triple-zeta basis, with MP2's correction to quadruple zeta. A member may never have been made. The check that follows covers only the members that are marked as within it. On 30 measured transition metals' bond enthalpies (nearly all to F, Cl or methyl, and none of them to Zr or Hf), ωB97M-V is off by a mean of 18 kJ/mol (4.8%), and passes the marks that were set beforehand."}], "members": [{"member": "BeCl2", "ωB97M-V": 551.4, "PBE0-D3(BJ)": 528.5, "r²SCAN-D4": 530.0, "ωB97M(2)": 531.3, "CCSD(T)": 536.6}, {"member": "CaCl2", "ωB97M-V": 491.7, "PBE0-D3(BJ)": 475.1, "r²SCAN-D4": 487.6, "ωB97M(2)": 468.7, "CCSD(T)": 476.6}, {"member": "SrCl2", "ωB97M-V": 482.9, "PBE0-D3(BJ)": 466.3, "r²SCAN-D4": 477.3, "ωB97M(2)": 462.6, "CCSD(T)": 466.1}, {"member": "BaCl2", "ωB97M-V": 496.0, "PBE0-D3(BJ)": 480.3, "r²SCAN-D4": 491.7, "ωB97M(2)": 475.1, "CCSD(T)": 473.4}, {"member": "ScCl2", "note": "In ωB97M-V, ScCl is a mixture of spins (⟨S²⟩ is 0.41, against 0.00 for a pure singlet), and its energy isn't corrected for that. The methods disagree on the spin of ScCl: the triplet is lower in PBE0-D3(BJ) and r²SCAN-D4 and ωB97M(2). Every value is for the singlet.", "ωB97M-V": 488.4, "PBE0-D3(BJ)": 496.9, "r²SCAN-D4": 502.8, "ωB97M(2)": 493.0, "CCSD(T)": 484.3}, {"member": "YCl2", "ωB97M-V": 474.3, "PBE0-D3(BJ)": 493.7, "r²SCAN-D4": 501.2, "ωB97M(2)": 477.6, "CCSD(T)": 461.0}, {"member": "LaCl2", "note": "In ωB97M-V, LaCl is a mixture of spins (⟨S²⟩ is 0.36, against 0.00 for a pure singlet), and its energy isn't corrected for that. The methods disagree on the spin of LaCl: the triplet is lower in PBE0-D3(BJ) and r²SCAN-D4. Every value is for the singlet.", "ωB97M-V": 506.5, "PBE0-D3(BJ)": 508.0, "r²SCAN-D4": 511.2, "ωB97M(2)": 502.0, "CCSD(T)": 483.5}, {"member": "ZrCl2", "note": "In ωB97M-V the broken-symmetry singlet (a mixture of spins, with ⟨S²⟩ = 0.86 in ωB97M-V) of ZrCl2 is only 9 kJ/mol higher, which is too little to be sure of its spin. ZrCl has a degenerate ground state, whose spin–orbit lowering (about 7 kJ/mol to first order) is treated only roughly, and may be missed in part or wholly. Every method shares that error. In ωB97M-V the broken-symmetry doublet (a mixture of spins, with ⟨S²⟩ = 0.90 in ωB97M-V) of ZrCl is only 1 kJ/mol higher, which is too little to be sure of its spin.", "ωB97M-V": 521.1, "PBE0-D3(BJ)": 511.7, "r²SCAN-D4": 513.6, "ωB97M(2)": 526.7, "CCSD(T)": 526.1}, {"member": "HfCl2", "note": "In ωB97M-V, HfCl2 is a mixture of spins (⟨S²⟩ is 0.19, against 0.00 for a pure singlet), and its energy isn't corrected for that. HfCl has a degenerate ground state, whose spin–orbit lowering (about 17 kJ/mol to first order) is treated only roughly, and may be missed in part or wholly. Every method shares that error. Its own record has more doubts.", "ωB97M-V": 518.3, "PBE0-D3(BJ)": 519.0, "r²SCAN-D4": 532.3, "ωB97M(2)": 521.2, "CCSD(T)": 516.9}, {"member": "VCl2", "note": "It's within the check. The DFT code warned of VCl2 in CCSD(T) (reference not lowest), so that method's value is less sure. CCSD(T) is unsure for VCl, whose T1 diagnostic is 0.054.", "ωB97M-V": 459.0, "PBE0-D3(BJ)": 455.8, "r²SCAN-D4": 460.0, "ωB97M(2)": 469.9, "CCSD(T)": 477.4}, {"member": "NbCl2", "ωB97M-V": 489.4, "PBE0-D3(BJ)": 484.0, "r²SCAN-D4": 487.6, "ωB97M(2)": 501.7, "CCSD(T)": 498.1}, {"member": "TaCl2", "note": "It's within the check. In ωB97M-V the broken-symmetry doublet (a mixture of spins, with ⟨S²⟩ = 1.12 in ωB97M-V) of TaCl2 is only 1 kJ/mol higher, which is too little to be sure of its spin. TaCl has a degenerate ground state, whose spin–orbit lowering (about 33 kJ/mol to first order) is treated only roughly, and may be missed in part or wholly. Every method shares that error. The methods disagree on the spin of TaCl: the quintet is lower in PBE0-D3(BJ) and r²SCAN-D4. Every value is for the triplet. CCSD(T) is unsure for TaCl, whose T1 diagnostic is 0.057. The DFT code warned of TaCl in CCSD(T) (reference not lowest), so that method's value is less sure. Its own record has more doubts.", "ωB97M-V": 507.6, "PBE0-D3(BJ)": 537.0, "r²SCAN-D4": 535.5, "ωB97M(2)": 531.7, "CCSD(T)": 513.9}, {"member": "CrCl2", "note": "It's within the check. CCSD(T) is unsure for CrCl, whose T1 diagnostic is 0.110.", "ωB97M-V": 370.3, "PBE0-D3(BJ)": 364.6, "r²SCAN-D4": 372.3, "ωB97M(2)": 380.6, "CCSD(T)": 386.5}, {"member": "MoCl2", "note": "It's within the check.", "ωB97M-V": 384.6, "PBE0-D3(BJ)": 380.4, "r²SCAN-D4": 386.4, "ωB97M(2)": 387.8, "CCSD(T)": 378.3}, {"member": "WCl2", "note": "It's within the check. In ωB97M-V the triplet of WCl2 is only 7 kJ/mol higher, which is too little to be sure of its spin.", "ωB97M-V": 440.4, "PBE0-D3(BJ)": 435.4, "r²SCAN-D4": 440.4, "ωB97M(2)": 443.5, "CCSD(T)": 433.4}, {"member": "MnCl2", "note": "It's within the check.", "ωB97M-V": 447.6, "PBE0-D3(BJ)": 436.4, "r²SCAN-D4": 439.6, "ωB97M(2)": 434.2, "CCSD(T)": 432.7}, {"member": "ReCl2", "note": "It's within the check. The methods disagree on the spin of ReCl: the septet is lower in PBE0-D3(BJ) and r²SCAN-D4 and ωB97M(2). Every value is for the quintet.", "ωB97M-V": 440.1, "PBE0-D3(BJ)": 474.8, "r²SCAN-D4": 488.3, "ωB97M(2)": 455.5, "CCSD(T)": 448.2}, {"member": "FeCl2", "note": "It's within the check. ωB97M-V's reaction energy is 35 kJ/mol below CCSD(T)'s 496 (both electronic), so the main value is unsure. In ωB97M-V, FeCl is a mixture of spins (⟨S²⟩ is 4.06, against 3.75 for a pure quartet), and its energy isn't corrected for that. The methods disagree on the spin of FeCl: the sextet is lower in PBE0-D3(BJ) and r²SCAN-D4 and ωB97M(2). Every value is for the quartet. CCSD(T) is unsure for FeCl, whose T1 diagnostic is 0.131.", "ωB97M-V": 454.5, "PBE0-D3(BJ)": 470.2, "r²SCAN-D4": 471.4, "ωB97M(2)": 456.6, "CCSD(T)": 489.7}, {"member": "RuCl2", "note": "RuCl2 has a degenerate ground state, whose spin–orbit lowering (about 12 kJ/mol to first order) is treated only roughly, and may be missed in part or wholly. Every method shares that error. RuCl has a degenerate ground state, whose spin–orbit lowering (about 17 kJ/mol to first order) is treated only roughly, and may be missed in part or wholly. Every method shares that error. The DFT code warned of RuCl in CCSD(T) (reference not lowest), so that method's value is less sure.", "ωB97M-V": 384.9, "PBE0-D3(BJ)": 402.9, "r²SCAN-D4": 423.4, "ωB97M(2)": 397.9, "CCSD(T)": 400.3}, {"member": "CoCl2", "note": "It's within the check. CCSD(T) is unsure for CoCl, whose T1 diagnostic is 0.065.", "ωB97M-V": 410.1, "PBE0-D3(BJ)": 417.9, "r²SCAN-D4": 425.8, "ωB97M(2)": 404.0, "CCSD(T)": 427.7}, {"member": "RhCl2", "note": "RhCl has a degenerate ground state, whose spin–orbit lowering (about 14 kJ/mol to first order) is treated only roughly, and may be missed in part or wholly. Every method shares that error. The DFT code warned of RhCl2 in CCSD(T) (reference not lowest), so that method's value is less sure.", "ωB97M-V": 301.6, "PBE0-D3(BJ)": 316.5, "r²SCAN-D4": 339.3, "ωB97M(2)": 311.1, "CCSD(T)": 306.7}, {"member": "IrCl2", "note": "IrCl2 has a degenerate ground state, whose spin–orbit lowering (about 44 kJ/mol to first order) is treated only roughly, and may be missed in part or wholly. Every method shares that error. IrCl has a degenerate ground state, whose spin–orbit lowering (about 63 kJ/mol to first order) is treated only roughly, and may be missed in part or wholly. Every method shares that error.", "ωB97M-V": 392.9, "PBE0-D3(BJ)": 401.8, "r²SCAN-D4": 415.8, "ωB97M(2)": 396.0, "CCSD(T)": 389.5}, {"member": "NiCl2", "note": "It's within the check. ωB97M-V's reaction energy is 26 kJ/mol below CCSD(T)'s 399 (both electronic), so the main value is unsure. The DFT code warned of NiCl2 in CCSD(T) (reference not lowest), so that method's value is less sure. CCSD(T) is unsure for NiCl, whose T1 diagnostic is 0.046.", "ωB97M-V": 360.4, "PBE0-D3(BJ)": 375.1, "r²SCAN-D4": 411.4, "ωB97M(2)": 349.2, "CCSD(T)": 385.9}, {"member": "PdCl2", "note": "PdCl2 has a degenerate ground state, whose spin–orbit lowering (about 7 kJ/mol to first order) is treated only roughly, and may be missed in part or wholly. Every method shares that error. CCSD(T) is unsure for PdCl2, whose T1 diagnostic is 0.049. Its own record has more doubts.", "ωB97M-V": 198.7, "PBE0-D3(BJ)": 226.5, "r²SCAN-D4": 266.1, "ωB97M(2)": 208.1, "CCSD(T)": 203.8}, {"member": "PtCl2", "note": "PtCl2 has a degenerate ground state, whose spin–orbit lowering (about 8 kJ/mol to first order) is treated only roughly, and may be missed in part or wholly. Every method shares that error. PtCl has a degenerate ground state, whose spin–orbit lowering (about 22 kJ/mol to first order) is treated only roughly, and may be missed in part or wholly. Every method shares that error. The DFT code warned of PtCl2 in CCSD(T) (reference not lowest), so that method's value is less sure. The DFT code warned of PtCl in CCSD(T) (reference not lowest), so that method's value is less sure. Its own record has more doubts.", "ωB97M-V": 326.3, "PBE0-D3(BJ)": 350.8, "r²SCAN-D4": 380.1, "ωB97M(2)": 338.7, "CCSD(T)": 331.6}, {"member": "CuCl2", "note": "It's within the check. CCSD(T) is unsure for CuCl2, whose T1 diagnostic is 0.045. The DFT code warned of CuCl2 in CCSD(T) (reference not lowest), so that method's value is less sure.", "ωB97M-V": 247.3, "PBE0-D3(BJ)": 267.6, "r²SCAN-D4": 309.2, "ωB97M(2)": 236.5, "CCSD(T)": 240.3}, {"member": "ZnCl2", "note": "It's within the check.", "ωB97M-V": 430.9, "PBE0-D3(BJ)": 422.0, "r²SCAN-D4": 426.3, "ωB97M(2)": 428.0, "CCSD(T)": 431.9}, {"member": "CdCl2", "note": "It's within the check.", "ωB97M-V": 388.5, "PBE0-D3(BJ)": 376.0, "r²SCAN-D4": 377.4, "ωB97M(2)": 378.9, "CCSD(T)": 374.1}, {"member": "BCl2", "ωB97M-V": 330.9, "PBE0-D3(BJ)": 368.8, "r²SCAN-D4": 380.8, "ωB97M(2)": 337.0, "CCSD(T)": 320.1}, {"member": "AlCl2", "ωB97M-V": 278.8, "PBE0-D3(BJ)": 304.7, "r²SCAN-D4": 326.2, "ωB97M(2)": 283.4, "CCSD(T)": 285.0}, {"member": "GaCl2", "ωB97M-V": 192.6, "PBE0-D3(BJ)": 205.9, "r²SCAN-D4": 218.3, "ωB97M(2)": 193.1, "CCSD(T)": 181.0}, {"member": "InCl2", "ωB97M-V": 185.8, "PBE0-D3(BJ)": 191.1, "r²SCAN-D4": 202.6, "ωB97M(2)": 179.6, "CCSD(T)": 165.3}, {"member": "CCl2", "note": "It's within the check.", "ωB97M-V": 328.2, "PBE0-D3(BJ)": 328.2, "r²SCAN-D4": 328.6, "ωB97M(2)": 323.3, "CCSD(T)": 316.7}, {"member": "SiCl2", "note": "It's within the check.", "ωB97M-V": 443.6, "PBE0-D3(BJ)": 430.3, "r²SCAN-D4": 433.2, "ωB97M(2)": 436.3, "CCSD(T)": 425.9}, {"member": "GeCl2", "note": "It's within the check.", "ωB97M-V": 395.5, "PBE0-D3(BJ)": 396.4, "r²SCAN-D4": 401.0, "ωB97M(2)": 395.9, "CCSD(T)": 387.1}, {"member": "SnCl2", "note": "It's within the check. SnCl has a degenerate ground state, whose spin–orbit lowering (about 13 kJ/mol to first order) is treated only roughly, and may be missed in part or wholly. Every method shares that error.", "ωB97M-V": 379.1, "PBE0-D3(BJ)": 379.8, "r²SCAN-D4": 385.0, "ωB97M(2)": 379.2, "CCSD(T)": 372.3}, {"member": "PbCl2", "note": "It's within the check. PbCl has a degenerate ground state, whose spin–orbit lowering (about 40 kJ/mol to first order) is treated only roughly, and may be missed in part or wholly. Every method shares that error.", "ωB97M-V": 323.9, "PBE0-D3(BJ)": 327.4, "r²SCAN-D4": 332.9, "ωB97M(2)": 323.6, "CCSD(T)": 319.2}, {"member": "NCl2", "ωB97M-V": 193.1, "PBE0-D3(BJ)": 196.3, "r²SCAN-D4": 195.7, "ωB97M(2)": 187.0, "CCSD(T)": 183.7}, {"member": "PCl2", "note": "It's within the check.", "ωB97M-V": 331.9, "PBE0-D3(BJ)": 329.2, "r²SCAN-D4": 330.0, "ωB97M(2)": 320.3, "CCSD(T)": 311.3}, {"member": "AsCl2", "note": "It's within the check.", "ωB97M-V": 309.4, "PBE0-D3(BJ)": 313.4, "r²SCAN-D4": 315.9, "ωB97M(2)": 306.5, "CCSD(T)": 294.7}, {"member": "SbCl2", "note": "It's within the check.", "ωB97M-V": 316.4, "PBE0-D3(BJ)": 318.6, "r²SCAN-D4": 320.9, "ωB97M(2)": 313.1, "CCSD(T)": 303.1}, {"member": "BiCl2", "note": "BiCl has a degenerate ground state, whose spin–orbit lowering (about 32 kJ/mol to first order) is treated only roughly, and may be missed in part or wholly. Every method shares that error.", "ωB97M-V": 259.9, "PBE0-D3(BJ)": 263.2, "r²SCAN-D4": 265.6, "ωB97M(2)": 256.5, "CCSD(T)": 248.2}, {"member": "SCl2", "ωB97M-V": 257.5, "PBE0-D3(BJ)": 255.7, "r²SCAN-D4": 254.6, "ωB97M(2)": 250.5, "CCSD(T)": 244.3}, {"member": "SeCl2", "note": "It's within the check.", "ωB97M-V": 242.2, "PBE0-D3(BJ)": 247.7, "r²SCAN-D4": 247.5, "ωB97M(2)": 242.2, "CCSD(T)": 234.4}, {"member": "TeCl2", "note": "It's within the check. TeCl has a degenerate ground state, whose spin–orbit lowering (about 22 kJ/mol to first order) is treated only roughly, and may be missed in part or wholly. Every method shares that error.", "ωB97M-V": 246.8, "PBE0-D3(BJ)": 252.2, "r²SCAN-D4": 251.8, "ωB97M(2)": 247.4, "CCSD(T)": 240.7}], "agreement": {"margin": 4.0, "all methods": {"on_each_member's_sign": {"agree": 45, "disagree": 0}, "on_each_pair's_order": {"agree": 886, "disagree": 59, "too_close_to_tell": 45}}, "PBE0-D3(BJ) against ωB97M-V": {"on_each_member's_sign": {"agree": 45, "disagree": 0}, "on_each_pair's_order": {"agree": 935, "disagree": 19, "too_close_to_tell": 36}, "mean_difference": 4.51, "mean_absolute_difference_as_percent_of_the_mean_size": 3.0, "mean_absolute_difference_in_changes_between_members_as_percent_of_their_mean_size": 13.7}, "r²SCAN-D4 against ωB97M-V": {"on_each_member's_sign": {"agree": 45, "disagree": 0}, "on_each_pair's_order": {"agree": 912, "disagree": 37, "too_close_to_tell": 41}, "mean_difference": 13.6, "mean_absolute_difference_as_percent_of_the_mean_size": 4.6, "mean_absolute_difference_in_changes_between_members_as_percent_of_their_mean_size": 19.9}, "ωB97M(2) against ωB97M-V": {"on_each_member's_sign": {"agree": 45, "disagree": 0}, "on_each_pair's_order": {"agree": 942, "disagree": 12, "too_close_to_tell": 36}, "mean_difference": -0.851, "mean_absolute_difference_as_percent_of_the_mean_size": 2.1, "mean_absolute_difference_in_changes_between_members_as_percent_of_their_mean_size": 9.7}, "CCSD(T) against ωB97M-V": {"on_each_member's_sign": {"agree": 45, "disagree": 0}, "on_each_pair's_order": {"agree": 923, "disagree": 26, "too_close_to_tell": 41}, "mean_difference": -3.86, "mean_absolute_difference_as_percent_of_the_mean_size": 3.1, "mean_absolute_difference_in_changes_between_members_as_percent_of_their_mean_size": 12.4}}}, {"quantity": "the length of the bond that breaks, in Å", "methods_and_checks": ["Relaxed in PBE0-D3(BJ), in the DFT code. On 33 measured gas-phase bond lengths, PBE0-D3(BJ) is off by a mean of 0.009 Å (0.5%), and passes the marks that were set beforehand."], "members": [{"member": "BeCl2", "PBE0-D3(BJ)": 1.797}, {"member": "CaCl2", "PBE0-D3(BJ)": 2.451}, {"member": "SrCl2", "PBE0-D3(BJ)": 2.598}, {"member": "BaCl2", "PBE0-D3(BJ)": 2.717}, {"member": "ScCl2", "PBE0-D3(BJ)": 2.284}, {"member": "YCl2", "PBE0-D3(BJ)": 2.416}, {"member": "LaCl2", "PBE0-D3(BJ)": 2.543}, {"member": "ZrCl2", "PBE0-D3(BJ)": 2.345}, {"member": "HfCl2", "PBE0-D3(BJ)": 2.312}, {"member": "VCl2", "PBE0-D3(BJ)": 2.19}, {"member": "NbCl2", "PBE0-D3(BJ)": 2.291}, {"member": "TaCl2", "PBE0-D3(BJ)": 2.28}, {"member": "CrCl2", "PBE0-D3(BJ)": 2.167}, {"member": "MoCl2", "PBE0-D3(BJ)": 2.263}, {"member": "WCl2", "PBE0-D3(BJ)": 2.257}, {"member": "MnCl2", "PBE0-D3(BJ)": 2.174}, {"member": "ReCl2", "PBE0-D3(BJ)": 2.277}, {"member": "FeCl2", "PBE0-D3(BJ)": 2.129}, {"member": "RuCl2", "PBE0-D3(BJ)": 2.234}, {"member": "CoCl2", "PBE0-D3(BJ)": 2.078}, {"member": "RhCl2", "PBE0-D3(BJ)": 2.196}, {"member": "IrCl2", "PBE0-D3(BJ)": 2.175}, {"member": "NiCl2", "PBE0-D3(BJ)": 2.054}, {"member": "PdCl2", "PBE0-D3(BJ)": 2.206}, {"member": "PtCl2", "PBE0-D3(BJ)": 2.145}, {"member": "CuCl2", "PBE0-D3(BJ)": 2.043}, {"member": "ZnCl2", "PBE0-D3(BJ)": 2.066}, {"member": "CdCl2", "PBE0-D3(BJ)": 2.262}, {"member": "BCl2", "PBE0-D3(BJ)": 1.719}, {"member": "AlCl2", "PBE0-D3(BJ)": 2.101}, {"member": "GaCl2", "PBE0-D3(BJ)": 2.154}, {"member": "InCl2", "PBE0-D3(BJ)": 2.352}, {"member": "CCl2", "PBE0-D3(BJ)": 1.708}, {"member": "SiCl2", "PBE0-D3(BJ)": 2.078}, {"member": "GeCl2", "PBE0-D3(BJ)": 2.182}, {"member": "SnCl2", "PBE0-D3(BJ)": 2.364}, {"member": "PbCl2", "PBE0-D3(BJ)": 2.454}, {"member": "NCl2", "PBE0-D3(BJ)": 1.685}, {"member": "PCl2", "PBE0-D3(BJ)": 2.034}, {"member": "AsCl2", "PBE0-D3(BJ)": 2.158}, {"member": "SbCl2", "PBE0-D3(BJ)": 2.337}, {"member": "BiCl2", "PBE0-D3(BJ)": 2.427}, {"member": "SCl2", "PBE0-D3(BJ)": 2.009}, {"member": "SeCl2", "PBE0-D3(BJ)": 2.145}, {"member": "TeCl2", "PBE0-D3(BJ)": 2.319}]}]}